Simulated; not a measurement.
{"formula": "Cu2ZnSnSe3S", "space_group": "P1", "property": "piezoelectric response", "method": {"name": "r²SCAN, from the Berry phases and stresses of strained cells, the Born charges and the vibrations at Γ, at 0 K", "program": "dft", "known_error": "In our tests of r²SCAN on three crystals like wurtzite, d₃₃ was 2 to 20% from the measured one, and a soft crystal's coefficients, or those whose electrons' and atoms' parts largely cancel, can be much further off."}, "notes": ["The coefficients are the independent ones of one domain, in Voigt's notation, with x along a and y in the plane of a and b. e is for a held strain, and d for a free crystal.", "The values leave out spin–orbit coupling.", "The remaining notes are on the crystal's structure and ground state.", "The ground state's two gaps alone don't show whether spin–orbit coupling has inverted the bands.", "r²SCAN puts Cu's and Ag's filled d levels too high, so such a compound's gap is typically 0.6 to 1.1 eV too narrow, and can close."], "caution": "Some of these results are doubtful; see the notes after them.", "values": {"largest_longitudinal_e_C_per_m2": null, "largest_longitudinal_d_pC_per_N": null, "largest_shear_d_pC_per_N": null, "size_of_hydrostatic_d_pC_per_N": null, "largest_longitudinal_g_mV_m_per_N": null, "largest_thickness_coupling_k2_percent": null, "largest_shear_thickness_coupling_k2_percent": null, "largest_clamped_film_e31f_C_per_m2": null, "largest_harvesting_figure_GPa": null, "e_C_per_m2": null, "d_pC_per_N": null}, "structure": {"cell": {"a": 5.624, "b": 5.628, "c": 6.874, "alpha": 114.06, "beta": 113.92, "gamma": 90.15}, "sites": [["Cu", "1a", 0, 0, 0], ["Cu", "1a", 0.2948, 0.7635, 0.5278], ["Zn", "1a", 0.5274, 0.4821, 0.0081], ["Sn", "1a", 0.7695, 0.2396, 0.5152], ["Se", "1a", 0.1619, 0.6408, 0.775], ["Se", "1a", 0.3737, 0.3729, 0.254], ["Se", "1a", 0.9129, 0.8533, 0.2542], ["S", "1a", 0.6445, 0.1124, 0.771]], "relaxed_in": "r²SCAN", "starting_structure": "a calculated one from the Materials Project"}, "ground_state": {"method": "r²SCAN", "program": "dft", "energy_above_hull_meV_per_atom": 16, "magnetic_order": "none"}, "notes_on_the_results": {"notes": ["The numbers that follow are only as calculated, and are too unsure to count as results. In r²SCAN the least direct gap is only 0.19 eV, which is too small for us to rely on the response to a field.", "Piezoelectric stress coefficients, with x along a and y in the plane of a and b: e₁₁ = 0.00, e₁₂ = 0.02, e₁₃ = 0.01, e₁₄ = 0.08, e₁₅ = −0.06, e₁₆ = 0.02, e₂₁ = 0.08, e₂₂ = 0.03, e₂₃ = 0.06, e₂₄ = 0.04, e₂₅ = 0.05, e₂₆ = 0.01, e₃₁ = −0.01, e₃₂ = 0.03, e₃₃ = 0.01, e₃₄ = −0.01, e₃₅ = 0.00 and e₃₆ = 0.09 C/m².", "Elastic constants, with the atoms free and no field: C₁₁ = 89.7, C₁₂ = 55.7, C₁₃ = 55.7, C₂₂ = 89.6, C₂₃ = 55.7, C₃₃ = 90.4, C₄₄ = 39.7, C₅₅ = 39.0 and C₆₆ = 39.0 GPa, among others.", "The longitudinal e is largest in size along (x, y, z) = (0.48, 0.72, 0.50), at +0.14 C/m². Of that, −0.60 comes from the electrons with the atoms held, and +0.74 from the atoms' shifts.", "A plate's most nearly longitudinal thickness vibration has a coupling k² of up to 0.1%, with the plate's normal along (x, y, z) = (0.45, 0.76, 0.46). Along it, the static permittivity with the cell held is 14.7, and the stiffness against stretching is 114 GPa. A shear thickness vibration's k² is up to 0.2%, with the normal along (x, y, z) = (0.77, 0.19, 0.61).", "In a film that its substrate holds in the plane, the transverse coefficient e₃₁,f, which is the charge on its faces for a stretch in the plane, is up to 0.12 C/m² in size, with the film's normal along (x, y, z) = (−0.61, 0.60, 0.52). The harvesting figure e₃₁,f²/ε is up to 0.1 GPa, with the normal along (x, y, z) = (−0.61, 0.61, 0.51), where the film's relative permittivity is 14.7.", "In size, the largest longitudinal d is 1.7 pC/N, along (x, y, z) = (0.77, −0.37, 0.51). The largest voltage coefficient g of a plate with electrodes on its faces, which is d over the free crystal's permittivity, both along its normal, is 12.4 mV m/N, along (x, y, z) = (0.78, −0.38, 0.50). The largest shear coefficient of any cut is 2.8 pC/N in size, with the field along (x, y, z) = (0.75, 0.19, 0.63), and the shear in a plane that contains the field. The hydrostatic coefficient, which is the polarisation that an equal pressure on all sides gives, is 0.8 pC/N in size.", "The electrons' and the atoms' parts largely cancel, so e and the figures that follow from it are rough."]}, "run_times": {"this_property": ["r²SCAN DFPT Γ-point phonons, permittivity and Born charges with their ground state (8 atoms, 294 k-points, 1,440-point k-mesh for the field's response in a reduced basis): 73 min on 16 vCPUs (Intel Xeon).", "r²SCAN single point with Berry-phase polarisation, 13 runs (8 atoms, 448 k-points): 37 s to 1.9 min each on 16 vCPUs, summing to 12 min.", "Together these used 23 vCPU-hours."]}}